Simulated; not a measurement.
{"molecule": "WO2(OiPr)2", "what": "How diisopropoxodioxotungsten ionises, takes up an electron and breaks into ions, in the gas", "formula": "C6H14O4W", "ligands": {"OiPr": "isopropoxo"}, "about": "Each species is calculated as one molecule in vacuum, in its lowest form found. Molecules are chosen to fill series, and some have never been made.", "series": ["The ions of WO2X2, in the gas", "Ions by the loss of O from WO2X2, in the gas", "Ions by the loss of X from WO2X2, in the gas"], "method": {"program": "PySCF 2.15.1, with density fitting. Our own code converges most of its orbitals, by direct minimisation, moves the atoms, and does some of its sums in a faster order.", "structures": "Relaxed in ωB97X-D3(BJ) and def2-TZVP (def2-SVP on C and H past 12 atoms), with core potentials beyond Kr, and with diffuse s and p functions for an anion. Differences of its forces gave the harmonic vibrations. Hirshfeld's charges and spins rest on spherical, spin-restricted Hartree–Fock atoms in their ground configurations, with fractional fillings.", "search": "A neutral's shapes, conformers and spins were searched with the learned potential OrbMol-v2, and then with DFT. Each ion was relaxed in its likely spins, first in def2-SVP, from the neutral's structure, from forms that the potential proposed and, with up to 8 atoms, from stretched and bent ones. It's the lowest form that any start reached, even if its bonds changed. Other isomers weren't searched for, and may lie lower.", "energies": "Differences of single points on those structures, with all electrons and scalar relativity (X2C), in x2c-TZVPPall with diffuse s, p and d functions (on H, x2c-TZVPall with a diffuse s). Each electronic state is the lowest found in ωB97X-D3(BJ), and the other methods start from it. Open shells are unrestricted, and so is a singlet where that was found to lower it. The main method is ωB97M-V, whose VV10 term is added after convergence, and B2GP-PLYP is a double hybrid. Each species has the spin that is lowest in ωB97M-V, unless all three other functionals put another lower. PBE0, and r²SCAN more so, tend to spread a hole or an extra electron too widely, which makes such ions too stable. An anion counts only if it holds its electron, in ωB97M-V and at its own structure, since the energy of one that doesn't depends on the basis.", "shared_terms": "Every method's value includes the same spin–orbit shift, from two-component X2C with Boettger's screening, in a split-valence basis, with 30% exact and 70% non-collinear Slater exchange, whose spin part is scaled where a transition metal's spin would otherwise change. In tests that scaling itself lowered a state by up to 0.14 eV (2% of an ionisation energy), and which states had it isn't recorded. The shift can also miss much of a degenerate level's lowering, which matters most in small radicals of heavy metals. Adiabatic values and thresholds are for 0 K, with the same unscaled zero-point energies. Vertical ones have none. An affinity is positive where the anion lies below the neutral.", "neutrals_whose_search_was_refined_in_PBE0-D3(BJ)_in_dft": ["WO2(OiPr)2", "WO2(OiPr)", "OiPr"]}, "checks_against_measurements": ["On 24 measured vertical ionisation energies of transition metals' compounds (d⁰ and d¹⁰ halides and oxides, metallocenes and two carbonyls), ωB97M-V is off by a mean of 0.22 eV (2.3%), which passes the limit of 5% that was set beforehand, as do its trends. It had no case like this one, so this counts as unchecked.", "On 23 measured adiabatic ionisation energies of transition metals' compounds (small oxides, carbonyls, Cp compounds and three monofluorides), ωB97M-V is off by a mean of 0.22 eV (2.9%), which passes the limit of 5% that was set beforehand, as do its trends. It had no case like this one, so this counts as unchecked.", "On 36 measured adiabatic electron affinities of transition metals' compounds (mostly oxides and carbonyls, with only two halides), ωB97M-V is off by a mean of 0.20 eV (9.8%), which passes the limit of 12% that was set beforehand, as do its trends. It had no case like this one, so this counts as unchecked.", "On 14 measured vertical detachment energies (two thirds of them of metal halides' closed-shell anions), ωB97M-V is off by a mean of 0.13 eV (2.7%), but that is too few to judge. It gave no value for 1 more. Its mean signed error is -2.0%, and its largest is 0.22 eV. Its differences between related molecules are 17% off, and 5 of the 5 that are clearly not zero have the right sign. The other methods' mean errors are PBE0-D3(BJ) 11.1% on 14, r²SCAN-D4 15.0% on 14, B2GP-PLYP-D3(BJ) 5.4% on 14, CCSD(T) 1.2% on 14.", "On 16 measured thresholds of dissociative ionisation (of halomethanes, three hydrides and three carbonyls), ωB97M-V is off by a mean of 0.25 eV (2.1%), which passes the limit of 3% that was set beforehand, as do its trends. It had no case like this one, so this counts as unchecked.", "Vertical affinities and the other thresholds have no check of their own."], "check_of_the_search": "120 of these molecules, of up to 25 atoms, were drawn at random and calculated again from other starts, with twice the search. Of 63 main-group ones, 59 kept their ionisation energies and adiabatic affinity within 0.05 eV (about 0.5% of an ionisation energy), and in 1 a value changed by over 0.2 eV or only one search found the ion. Of 57 with a transition metal, 54 kept their ionisation energies and adiabatic affinity within 0.05 eV (about 0.5% of an ionisation energy), and in none a value changed by over 0.2 eV or only one search found the ion.", "check_in_a_second_code": "Psi4 1.11 repeated ωB97M-V's single points for 56 small molecules drawn at random, from its own first guess and with no search for the electronic state. Of 99 adiabatic ionisation energies and affinities, 88 agree within 0.02 eV (about 0.2% of an ionisation energy, or 1% of an affinity), and 9 differ by over 0.1 eV. In 8 of those Psi4's total energies are the higher, as they would be if it stopped in a higher state. The median difference is 0.3 meV. ", "doubts": ["Some of these results are doubtful; see the notes after them."], "ionisation": {"vertical_ionisation_energy": {"eV": {"ωB97M-V": 10.34, "PBE0-D3(BJ)": 10.05, "r²SCAN-D4": 9.66, "B2GP-PLYP-D3(BJ)": 10.59}, "agreement": "They agree on its sign, and span 0.93 eV (9% of ωB97M-V's).", "of_which_eV": {"spin–orbit": 0.0}}, "adiabatic_ionisation_energy": {"eV": {"ωB97M-V": 9.73, "PBE0-D3(BJ)": 9.58, "r²SCAN-D4": 9.5, "B2GP-PLYP-D3(BJ)": 9.82}, "agreement": "They agree on its sign, and span 0.32 eV (3% of ωB97M-V's).", "of_which_eV": {"zero-point": -0.03, "spin–orbit": 0.0}}, "the_ion's_relaxation_from_the_neutral's_structure_in_ωB97M-V_eV": -0.58, "the_orbital_that_is_emptied_in_ωB97M-V": {"percent_on": {"O 2p": 97}, "rms_radius_Å": 1.7, "without_that_electron_it_is_a": "doublet"}}, "attachment": {"adiabatic_electron_affinity": {"eV": {"ωB97M-V": 0.95, "PBE0-D3(BJ)": 0.78, "r²SCAN-D4": 0.7, "B2GP-PLYP-D3(BJ)": 0.63}, "agreement": "They agree on its sign, and span 0.32 eV (34% of ωB97M-V's).", "of_which_eV": {"zero-point": 0.07, "spin–orbit": -0.02}}, "anion's_vertical_detachment_energy": {"eV": {"ωB97M-V": 2.24, "PBE0-D3(BJ)": 2.09, "r²SCAN-D4": 1.94, "B2GP-PLYP-D3(BJ)": 1.82}, "agreement": "They agree on its sign, and span 0.42 eV (19% of ωB97M-V's).", "of_which_eV": {"spin–orbit": 0.01}}, "the_extra_electron's_orbital_in_the_relaxed_anion_in_ωB97M-V": {"percent_on": {"W 5d": 64, "O 2p": 18, "W 6s": 10, "beyond the free atoms' filled and partly filled shells": 4}, "rms_radius_Å": 1.6, "without_that_electron_it_is_a": "singlet"}, "notes": ["At the neutral's structure, WO2(OiPr)2⁻ isn't bound in these calculations, so no vertical affinity is given.", "With its dipole of 2.7 D in ωB97M-V, the neutral may hold an electron very weakly at its own structure, farther out than these bases reach."]}, "breaking": {"a_threshold_is": "The least energy that an electron has to bring, for two parts at rest in their lowest forms. An ion can appear later than that, since no barrier or rate of breaking is calculated, and attachment happens only at the molecule's resonances, which aren't calculated either. A negative threshold means that the step gives out energy. To break a bond into neutrals or an ion pair, an electron usually has to excite the molecule first, which can take several eV more than the energy given. Only the breaks that are listed were calculated, and another, such as one within a ligand or the loss of H2 or HX, may need less.", "breaks": [{"parts": [{"species": "WO(OiPr)2", "name": "diisopropoxooxotungsten", "spins": {"WO(OiPr)2": "singlet", "WO(OiPr)2⁺": "doublet", "WO(OiPr)2⁻": "doublet"}, "in_ωB97M-V_eV": {"adiabatic ionisation energy": 7.04, "adiabatic electron affinity": 0.47}}, {"species": "O", "name": "oxygen atom", "spins": {"O": "triplet", "O⁺": "quartet", "O⁻": "doublet"}, "in_ωB97M-V_eV": {"adiabatic ionisation energy": 13.79, "adiabatic electron affinity": 1.47}}], "thresholds": [{"bond dissociation energy at 0 K": "WO2(OiPr)2 → WO(OiPr)2 + O", "eV": {"ωB97M-V": 6.79, "PBE0-D3(BJ)": 6.96, "r²SCAN-D4": 7.32, "B2GP-PLYP-D3(BJ)": 7.12}, "agreement": "They agree on its sign, and span 0.53 eV (8% of ωB97M-V's).", "of_which_eV": {"zero-point": -0.11, "spin–orbit": -0.01}}, {"dissociative ionisation": "e⁻ + WO2(OiPr)2 → WO(OiPr)2⁺ + O + 2 e⁻", "eV": {"ωB97M-V": 13.83, "PBE0-D3(BJ)": 13.76, "r²SCAN-D4": 13.99, "B2GP-PLYP-D3(BJ)": 13.95}, "agreement": "They agree on its sign, and span 0.23 eV (2% of ωB97M-V's).", "of_which_eV": {"zero-point": -0.1, "spin–orbit": 0.02}, "dissociation_energy_of_WO2(OiPr)2⁺_into_these_in_ωB97M-V_eV": 4.09}, {"dissociative ionisation": "e⁻ + WO2(OiPr)2 → WO(OiPr)2 + O⁺ + 2 e⁻", "eV": {"ωB97M-V": 20.58, "PBE0-D3(BJ)": 20.79, "r²SCAN-D4": 21.01, "B2GP-PLYP-D3(BJ)": 20.77}, "agreement": "They agree on its sign, and span 0.43 eV (2% of ωB97M-V's).", "of_which_eV": {"zero-point": -0.11, "spin–orbit": 0.0}, "dissociation_energy_of_WO2(OiPr)2⁺_into_these_in_ωB97M-V_eV": 10.84}, {"dissociative attachment": "e⁻ + WO2(OiPr)2 → WO(OiPr)2⁻ + O", "eV": {"ωB97M-V": 6.32, "PBE0-D3(BJ)": 6.49, "r²SCAN-D4": 6.87, "B2GP-PLYP-D3(BJ)": 6.76}, "agreement": "They agree on its sign, and span 0.55 eV (9% of ωB97M-V's).", "of_which_eV": {"zero-point": -0.18, "spin–orbit": 0.03}, "dissociation_energy_of_WO2(OiPr)2⁻_into_these_in_ωB97M-V_eV": 7.27}, {"dissociative attachment": "e⁻ + WO2(OiPr)2 → WO(OiPr)2 + O⁻", "eV": {"ωB97M-V": 5.32, "PBE0-D3(BJ)": 5.59, "r²SCAN-D4": 5.83, "B2GP-PLYP-D3(BJ)": 5.74}, "agreement": "They agree on its sign, and span 0.51 eV (10% of ωB97M-V's).", "of_which_eV": {"zero-point": -0.11, "spin–orbit": -0.01}, "dissociation_energy_of_WO2(OiPr)2⁻_into_these_in_ωB97M-V_eV": 6.27}, {"ion pair": "e⁻ + WO2(OiPr)2 → WO(OiPr)2⁺ + O⁻ + e⁻", "eV": {"ωB97M-V": 12.36, "PBE0-D3(BJ)": 12.39, "r²SCAN-D4": 12.5, "B2GP-PLYP-D3(BJ)": 12.57}, "agreement": "They agree on its sign, and span 0.21 eV (2% of ωB97M-V's).", "of_which_eV": {"zero-point": -0.1, "spin–orbit": 0.02}}]}, {"parts": [{"species": "WO2(OiPr)", "name": "isopropoxodioxotungsten", "spins": {"WO2(OiPr)": "doublet", "WO2(OiPr)⁺": "singlet", "WO2(OiPr)⁻": "singlet"}, "in_ωB97M-V_eV": {"adiabatic ionisation energy": 8.65, "adiabatic electron affinity": 2.08}}, {"species": "OiPr", "name": "isopropoxyl radical", "spins": {"OiPr": "doublet", "OiPr⁺": "singlet", "OiPr⁻": "singlet"}, "in_ωB97M-V_eV": {"adiabatic ionisation energy, to OiPr⁺ (rearranged)": 5.56, "adiabatic electron affinity": 1.72}, "notes": ["OiPr⁺ has 1 stretched or broken C–H bond (1.89 Å) and 1 new O–H contact at a bonding distance (0.98 Å).", "In the search's def2-SVP, the lowest form with the neutral's bonds is a triplet 4.2 eV higher, which may not be a minimum."]}], "thresholds": [{"bond dissociation energy at 0 K": "WO2(OiPr)2 → WO2(OiPr) + OiPr", "eV": {"ωB97M-V": 4.72, "PBE0-D3(BJ)": 4.66, "r²SCAN-D4": 4.71, "B2GP-PLYP-D3(BJ)": 4.95}, "agreement": "They agree on its sign, and span 0.29 eV (6% of ωB97M-V's).", "of_which_eV": {"zero-point": -0.13, "spin–orbit": 0.04}}, {"dissociative ionisation": "e⁻ + WO2(OiPr)2 → WO2(OiPr)⁺ + OiPr + 2 e⁻", "eV": {"ωB97M-V": 13.36, "PBE0-D3(BJ)": 13.16, "r²SCAN-D4": 13.12, "B2GP-PLYP-D3(BJ)": 13.23}, "agreement": "They agree on its sign, and span 0.24 eV (2% of ωB97M-V's).", "of_which_eV": {"zero-point": -0.11, "spin–orbit": 0.01}, "dissociation_energy_of_WO2(OiPr)2⁺_into_these_in_ωB97M-V_eV": 3.63}, {"dissociative ionisation": "e⁻ + WO2(OiPr)2 → WO2(OiPr) + OiPr⁺ (rearranged) + 2 e⁻", "eV": {"ωB97M-V": 10.28, "PBE0-D3(BJ)": 10.31, "r²SCAN-D4": 10.4, "B2GP-PLYP-D3(BJ)": 10.54}, "agreement": "They agree on its sign, and span 0.26 eV (3% of ωB97M-V's).", "of_which_eV": {"zero-point": -0.08, "spin–orbit": 0.04}, "dissociation_energy_of_WO2(OiPr)2⁺_into_these_in_ωB97M-V_eV": 0.54}, {"dissociative attachment": "e⁻ + WO2(OiPr)2 → WO2(OiPr)⁻ + OiPr", "eV": {"ωB97M-V": 2.63, "PBE0-D3(BJ)": 2.77, "r²SCAN-D4": 2.9, "B2GP-PLYP-D3(BJ)": 3.0}, "agreement": "They agree on its sign, and span 0.37 eV (14% of ωB97M-V's).", "of_which_eV": {"zero-point": -0.16, "spin–orbit": 0.04}, "dissociation_energy_of_WO2(OiPr)2⁻_into_these_in_ωB97M-V_eV": 3.58}, {"dissociative attachment": "e⁻ + WO2(OiPr)2 → WO2(OiPr) + OiPr⁻", "eV": {"ωB97M-V": 2.99, "PBE0-D3(BJ)": 3.04, "r²SCAN-D4": 3.04, "B2GP-PLYP-D3(BJ)": 3.17}, "agreement": "They agree on its sign, and span 0.18 eV (6% of ωB97M-V's).", "of_which_eV": {"zero-point": -0.18, "spin–orbit": 0.04}, "dissociation_energy_of_WO2(OiPr)2⁻_into_these_in_ωB97M-V_eV": 3.94}, {"ion pair": "e⁻ + WO2(OiPr)2 → WO2(OiPr)⁻ + OiPr⁺ (rearranged) + e⁻", "eV": {"ωB97M-V": 8.2, "PBE0-D3(BJ)": 8.42, "r²SCAN-D4": 8.59, "B2GP-PLYP-D3(BJ)": 8.59}, "agreement": "They agree on its sign, and span 0.39 eV (5% of ωB97M-V's).", "of_which_eV": {"zero-point": -0.11, "spin–orbit": 0.04}}]}], "notes": ["In ωB97M-V the lowest dissociative ionisation here is e⁻ + WO2(OiPr)2 → WO2(OiPr) + OiPr⁺ (rearranged) + 2 e⁻, at 10.28 eV. It's the lowest in the other methods too.", "Of the thresholds given, the lowest whose ion keeps its own bonds is e⁻ + WO2(OiPr)2 → WO2(OiPr)⁺ + OiPr + 2 e⁻, at 13.36 eV.", "In ωB97M-V the lowest dissociative attachment here is e⁻ + WO2(OiPr)2 → WO2(OiPr)⁻ + OiPr, at 2.63 eV. It's the lowest in the other methods too."]}, "structures": [{"species": "WO2(OiPr)2", "spin": "singlet", "in_ωB97X-D3(BJ)": {"parts": [{"part": "W", "count": 1, "Hirshfeld_charge_e": 0.86}, {"part": "O", "count": 2, "distances_Å": {"W–O": 1.709}, "Hirshfeld_charge_e": -0.37}, {"part": "OiPr", "count": 2, "distances_Å": {"W–O": 1.863}, "Hirshfeld_charge_e": -0.06}], "angles_degrees": {"O–W–O": [108, 109, 110]}, "zero_point_energy_eV": 5.574, "atoms_Å": "W 0.000 0.000 0.000; O 1.177 0.038 1.238; O -0.159 1.589 -0.609; C 0.249 -0.306 -3.605; C 1.195 -0.986 -2.628; C 2.495 -0.222 -2.418; O 0.533 -1.155 -1.361; H -0.002 0.707 -3.252; H -0.680 -0.885 -3.711; H 0.721 -0.221 -4.597; H 1.418 -2.010 -2.971; H 2.285 0.804 -2.074; H 3.059 -0.158 -3.361; H 3.124 -0.724 -1.668; C -1.581 -1.411 2.963; C -2.268 -0.481 1.976; C -2.265 0.975 2.421; O -1.627 -0.588 0.692; H -2.092 -1.380 3.937; H -1.598 -2.448 2.594; H -0.532 -1.106 3.110; H -3.306 -0.814 1.806; H -2.722 1.618 1.653; H -2.830 1.092 3.358; H -1.232 1.320 2.598"}}, {"species": "WO2(OiPr)2⁺", "spin": "doublet", "⟨S²⟩_in_ωB97M-V": 0.77, "starts_relaxed": {"by the learned potential": 36, "by DFT": 3}, "in_ωB97X-D3(BJ)": {"parts": [{"part": "W", "count": 1, "Hirshfeld_charge_e": 1.01, "Hirshfeld_spin": -0.04}, {"part": "O", "count": 1, "distances_Å": {"W–O": 1.682}, "Hirshfeld_charge_e": -0.22, "Hirshfeld_spin": 0.16}, {"part": "O", "count": 1, "distances_Å": {"W–O": 1.869}, "Hirshfeld_charge_e": -0.09, "Hirshfeld_spin": 0.88}, {"part": "OiPr", "count": 2, "distances_Å": {"W–O": 1.797}, "Hirshfeld_charge_e": 0.15, "Hirshfeld_spin": 0.0}], "angles_degrees": {"O–W–O": [102, 110, 111, 112]}, "zero_point_energy_eV": 5.54, "atoms_Å": "W 0.000 0.000 0.000; O 1.096 0.058 1.275; O 0.350 1.614 -0.876; C 2.607 -1.664 -1.840; C 1.361 -2.409 -1.406; C 1.538 -3.302 -0.195; O 0.320 -1.401 -1.080; H 3.034 -1.088 -1.003; H 2.395 -0.989 -2.682; H 3.367 -2.389 -2.169; H 0.913 -2.960 -2.245; H 1.947 -2.735 0.658; H 2.252 -4.103 -0.439; H 0.587 -3.772 0.096; C -2.147 -0.851 2.836; C -2.524 0.186 1.799; C -2.310 1.624 2.224; O -1.697 -0.058 0.590; H -2.800 -0.737 3.714; H -2.279 -1.871 2.446; H -1.106 -0.715 3.171; H -3.547 0.027 1.431; H -2.543 2.321 1.406; H -2.977 1.857 3.068; H -1.273 1.786 2.563"}}, {"species": "WO2(OiPr)2⁻", "spin": "doublet", "⟨S²⟩_in_ωB97M-V": 0.75, "starts_relaxed": {"by the learned potential": 36, "by DFT": 3}, "in_ωB97X-D3(BJ)": {"parts": [{"part": "W", "count": 1, "Hirshfeld_charge_e": 0.63, "Hirshfeld_spin": 0.81}, {"part": "O", "count": 2, "distances_Å": {"W–O": 1.744}, "Hirshfeld_charge_e": -0.48, "Hirshfeld_spin": 0.01}, {"part": "OiPr", "count": 1, "distances_Å": {"W–O": 1.979}, "Hirshfeld_charge_e": -0.3, "Hirshfeld_spin": 0.09}, {"part": "OiPr", "count": 1, "distances_Å": {"W–O": 1.975}, "Hirshfeld_charge_e": -0.35, "Hirshfeld_spin": 0.08}], "angles_degrees": {"O–W–O": [85, 113, 114, 115]}, "zero_point_energy_eV": 5.501, "atoms_Å": "W 0.000 0.000 0.000; O -0.737 1.426 -0.682; O -0.020 -0.084 1.742; C -2.740 -1.345 -1.960; C -1.985 -2.035 -0.824; C -2.087 -3.558 -0.907; O -0.623 -1.673 -0.855; H -3.818 -1.585 -1.934; H -2.330 -1.668 -2.932; H -2.617 -0.253 -1.878; H -2.437 -1.711 0.137; H -3.137 -3.894 -0.866; H -1.535 -4.019 -0.074; H -1.640 -3.911 -1.852; C 3.577 -1.665 -1.713; C 2.071 -1.409 -1.772; C 1.628 -0.950 -3.161; O 1.749 -0.433 -0.808; H 3.867 -1.986 -0.700; H 3.881 -2.446 -2.432; H 4.128 -0.738 -1.947; H 1.540 -2.352 -1.541; H 0.539 -0.789 -3.169; H 2.121 0.002 -3.420; H 1.876 -1.701 -3.933"}}], "notes_on_the_results": {"doubts": ["In the reference determinant of B2GP-PLYP-D3(BJ), WO2(OiPr)2⁺ at the neutral's structure is a mixture of spins (⟨S²⟩ is 0.91, against 0.75 for a pure doublet), which makes B2GP-PLYP-D3(BJ) less sure."]}, "run_times": ["ωB97X-D3(BJ) relaxations of a neutral species, with its vibrations, and its single points in four functionals and with spin–orbit coupling, and its ions at that structure, its Hartree–Fock orbitals and its dipole in small fields, in PySCF, 2 runs (24 to 25 atoms): 1,772 to 1,971 s each on 16 vCPUs (AMD EPYC).", "search over the ions' shapes, conformers and spins, with the learned potential OrbMol-v2, 4 runs (11 to 25 atoms): 70 to 181 s each on 4 vCPUs (AMD EPYC).", "ωB97X-D3(BJ) relaxations of a cation, with its vibrations, and its single points in four functionals and with spin–orbit coupling, in PySCF, 2 runs (24 to 25 atoms): 1,862 to 2,483 s each on 16 vCPUs (AMD EPYC, Intel Xeon).", "ωB97X-D3(BJ) relaxations of an anion, with its vibrations, and its single points in four functionals and with spin–orbit coupling, in PySCF, 2 runs (24 to 25 atoms): 2,101 to 2,914 s each on 16 vCPUs (AMD EPYC, Intel Xeon).", "search over shapes, conformers and spins, with the learned potential OrbMol-v2 (24 atoms): 184 s on 4 vCPUs (AMD EPYC).", "ωB97X-D3(BJ) relaxations of a neutral species, with its vibrations, and its single points in four functionals and with spin–orbit coupling, and its ions at that structure, its Hartree–Fock orbitals and its dipole in small fields, in PySCF, 2 runs (1 to 11 atoms): 36 to 657 s each on 4 vCPUs (AMD EPYC).", "ωB97X-D3(BJ) relaxations of a cation, with its vibrations, and its single points in four functionals and with spin–orbit coupling, in PySCF, 2 runs (1 to 11 atoms): 7 to 291 s each on 4 vCPUs (AMD EPYC).", "ωB97X-D3(BJ) relaxations of an anion, with its vibrations, and its single points in four functionals and with spin–orbit coupling, in PySCF, 2 runs (1 to 11 atoms): 10 to 451 s each on 4 vCPUs (AMD EPYC).", "ωB97X-D3(BJ) relaxations of a neutral species, with its vibrations, and its single points in four functionals and with spin–orbit coupling, and its ions at that structure, its Hartree–Fock orbitals and its dipole in small fields, in PySCF (14 atoms): 1,208 s on 8 vCPUs (AMD EPYC).", "ωB97X-D3(BJ) relaxations of a cation, with its vibrations, and its single points in four functionals and with spin–orbit coupling, in PySCF (14 atoms): 495 s on 8 vCPUs (AMD EPYC).", "ωB97X-D3(BJ) relaxations of an anion, with its vibrations, and its single points in four functionals and with spin–orbit coupling, in PySCF (14 atoms): 896 s on 8 vCPUs (AMD EPYC)."]}